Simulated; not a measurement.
{"formula": "Sc2HfNbN4", "space_group": "P2/m", "property": "relaxed structure and formation energy", "method": {"name": "r²SCAN", "program": "dft", "known_error": "On compounds other than oxides and halides in our tests, it missed measured formation enthalpies by 0.06 eV per atom and volumes by 1.6% on average. Its competing phases and elements may have used any of our builds. Put on one zero, their energies agreed within 0.13 meV per atom in nine of ten, but about one magnetic run in fifty ended in another state."}, "notes": ["A learned potential took the relaxation's first steps, and DFT finished it. No distortion of lower symmetry was looked for, except any that an order of spins or orbitals brings, so the crystal may be unstable against one.", "The values with spin–orbit coupling rest on a further run, with no atom moved. All the others leave it out.", "The hull is built from a list of measured and predicted phases of these elements, in the same method. Most of those were relaxed by a learned potential and then loosely by DFT, which in a few left the potential's cell as it was.", "In our tests the cohesive energies of 22 transition metals missed by 0.4 eV per atom on average, and a compound carries its elements' errors in proportion.", "The states at the Fermi level are averaged over about 0.1 eV.", "A label such as Sc1 counts that element's sites, in the structure's order.", "Our list of phases has no other structure of this formula, so none was compared."], "structure": {"cell": {"a": 5.468, "b": 3.15, "c": 5.504, "beta": 109.3}, "sites": [["Sc", "1a", 0, 0, 0], ["Sc", "1e", 0.5, 0.5, 0], ["Hf", "1f", 0, 0.5, 0.5], ["Nb", "1g", 0.5, 0, 0.5], ["N", "2m", 0.2476, 0, 0.7469], ["N", "2n", 0.2497, 0.5, 0.2517]], "relaxed_in": "r²SCAN", "before_relaxation": {"source": "a calculated one from the Alexandria database", "space_group": "P2/m", "cell": {"a": 5.497, "b": 3.162, "c": 5.533, "beta": 109.29}, "sites": [["Sc", "1a", 0, 0, 0], ["Sc", "1e", 0.5, 0.5, 0], ["Hf", "1f", 0, 0.5, 0.5], ["Nb", "1g", 0.5, 0, 0.5], ["N", "2m", 0.2463, 0, 0.7475], ["N", "2n", 0.249, 0.5, 0.2514]]}}, "values": {"formation_energy_eV_per_atom": -1.917, "energy_above_hull_meV_per_atom": 76, "cohesive_energy_eV_per_atom": 6.92, "band_gap_eV": 0.0, "states_at_fermi_level_per_eV_per_atom": 0.32, "unenhanced_sommerfeld_coefficient_mJ_per_K2_per_mol_of_atoms": 0.76, "density_g_per_cm3": 7.75, "volume_Å3_per_atom": 11.18, "magnetic_order": "none", "formation_energy_with_spin_orbit_eV_per_atom": -1.916, "band_gap_with_spin_orbit_eV": 0.0, "states_at_fermi_level_with_spin_orbit_per_eV_per_atom": 0.32, "dimensions_of_bonding": 3, "is_polar": false, "nearest_neighbours_Å": {"Hf–N": 2.22, "Nb–N": 2.23, "Sc–N": 2.24}, "neighbours": {"Sc1": "6 N at 2.24 Å, 6 Sc at 3.15 Å, 4 Hf at 3.17 Å and 2 Nb at 3.17 Å [ScN₆ octahedron]", "Sc2": "6 N at 2.25 Å, 6 Sc at 3.15 Å, 4 Nb at 3.17 Å and 2 Hf at 3.17 Å [ScN₆ octahedron]", "Hf": "6 N (4 at 2.22 and 2 at 2.23 Å), 2 Hf at 3.15 Å, 4 Nb at 3.15 Å and 6 Sc at 3.17 Å [HfN₆ octahedron]", "Nb": "6 N at 2.23 Å, 2 Nb at 3.15 Å, 4 Hf at 3.15 Å and 6 Sc at 3.17 Å [NbN₆ octahedron]", "N1": "2 Hf at 2.22 Å, 1 Nb at 2.23 Å and 3 Sc (1 at 2.24 and 2 at 2.25 Å)", "N2": "1 Hf at 2.23 Å, 2 Nb at 2.23 Å and 3 Sc (2 at 2.24 and 1 at 2.25 Å)"}, "lowest_mixture_of_other_formulas": [{"formula": "ScHfN2", "space_group": "R-3m", "share_of_atoms": 0.5, "formation_energy_eV_per_atom": -2.111, "structure_is_from": "Alexandria"}, {"formula": "ScNbN2", "space_group": "P6_3/mmc", "share_of_atoms": 0.5, "formation_energy_eV_per_atom": -1.874, "structure_is_by_analogy": true}], "energy_above_that_mixture_meV_per_atom": 76}, "notes_on_the_results": {"notes": ["Through its 6 N, Sc1 shares edges with 6 Sc, 4 Hf and 2 Nb, and corners with 6 Nb. Through its 6 N, Sc2 shares edges with 6 Sc, 2 Hf and 4 Nb, and corners with 6 Hf. Through its 6 N, Hf shares edges with 6 Sc, 2 Hf and 4 Nb, and corners with 6 Sc. Through its 6 N, Nb shares edges with 6 Sc, 4 Hf and 2 Nb, and corners with 6 Sc.", "The formation energy is relative to hcp Sc (ferromagnetic in r²SCAN, unlike the real metal; the moments lower that metal by about 40 meV per Sc atom), hcp Hf, bcc Nb and N₂ molecules.", "No lower state came from starting with parallel or opposed spins."]}, "run_times": {"relaxation_and_ground_state": ["The learned potential PET-MAD, first guess at the structure, which DFT may not use (8 atoms): 14 s on 4 vCPUs (AMD EPYC).", "r²SCAN single point, 8 runs (8 atoms): from 11 s (96 k-points, spin-polarised) to 20 s (336 k-points, spin-polarised, light settings) on 4 vCPUs (AMD EPYC), summing to 1.9 min.", "r²SCAN single point, 6 runs: from 11 s (16 atoms, 189 k-points, spin-polarised, light settings) to 15 s (16 atoms, 192 k-points, spin-polarised, light settings) on 16 vCPUs (AMD EPYC), summing to 73 s.", "r²SCAN relaxation, 2 runs (8 atoms): 10 s (420 k-points, 5 steps) and 10 s (960 k-points, 4 steps) on 16 vCPUs (AMD EPYC).", "r²SCAN single point with band energies (8 atoms, 480 k-points, bands at 690 k-points): 11 s on 16 vCPUs (AMD EPYC).", "r²SCAN single point with density of states (8 atoms, 250 k-points, 2,000-point k-mesh for the density of states): 7 s on 16 vCPUs (AMD EPYC).", "r²SCAN+SOC single point with density of states (8 atoms, 250 k-points, 2,000-point k-mesh for the density of states): 36 s on 16 vCPUs (AMD EPYC).", "Together these used 48 vCPU-minutes."]}}